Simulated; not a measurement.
{"step": "Ru(CH2CHCHCH2)(PhEt)* → Ru(CH2CHCHCH2)* + PhEt*", "covered_by": "O*, 12 in the cell, or 7.5 a nm²", "abbreviations": {"PhEt": "ethylbenzene, C8H10"}, "face": "Ru(0001)", "about": "Part of a network of reactions for the thermal atomic layer deposition of Ru on itself. The slab was cut from the crystal at rev-vdW-DF2's lattice (a = 2.711, c = 4.276 Å), and is 6.4 Å thick, with its lowest 50% of atoms held. In rev-vdW-DF2's tests of this slab with Cl, CO and an adatom, a finer k-mesh than the energies' moved an energy of adsorption by up to 0.01 eV (0.5%), a wider cell (where the site was the same) by 0.01 eV (0.6%), and more held layers by 0.07 eV (3.3%), where the percentages are of those energies' mean size.", "method": "Plane-wave PAW DFT in our DFT code. rev-vdW-DF2 made the structures and vibrations, from starts that learned potentials proposed, and r²SCAN+rVV10, optB88-vdW and RPBE are single points on those structures. optB88-vdW is close kin to rev-vdW-DF2, so their agreement shows little. RPBE has no dispersion, so it binds large fragments too weakly, to the slab and to each other. A star marks what is adsorbed. Energies are electronic, with no zero-point energy unless they say so. PET-MAD ran with D3 dispersion. The slab is Ru100, with its lowest 50 atoms held, in a cell of 1.59 nm² by 25 Å, with a dipole correction. Its k-mesh is 2×2 shifted for structures and 3×3 shifted for energies, which are extrapolated from a Gaussian smearing of 0.2 eV. Each energy had a search for lower electronic states. rev-vdW-DF2's also tested for a magnet, and the other methods have spin only where it found one. In a bond or a structure the slab's atoms are marked (s) and the layer's (l), and z is from the slab's highest atom under the layer alone. Atoms count as bonded within 1.22 times the sum of their covalent radii plus 0.1 Å, and hollows of different stacking aren't told apart. Wavenumbers are with the slab held still, so by the reduced mass the stretch of a bond to one of its atoms is too low, by up to about half where that atom is much the lighter. The layer is held still too, so the stretch of a heavy atom's bond to one of its light atoms can be several times too low. The layer's copies are spectators, and whatever the equation names is added to them. Every structure has that same count, which stay whole on the slab but are arranged anew, and its energy is taken against the layer alone, as its own search arranged it, which needn't be the lowest way. What is added can squeeze the spectators into the rest of a small cell, which can cost more than on a wide face at this coverage. Only a metal atom that is added, bare or in a complex, may bond to spectators, and not if one of its ligands is their like. Any other bond to one counts as another species, and so as another step. Whether such a layer would form, or last at a process's temperature, isn't tested here. Each reactant and product is at its lowest found, in a cell of its own with the whole layer. But Ru(CH2CHCHCH2)(PhEt)* was sought by landing the free molecule, so a lower form may lie behind a barrier. A path may pass through such a form, and the values still count from the given one.", "the_layer_alone_in_rev-vdW-DF2": {"copies_by_their_bonds": {"O to 3 Ru": 12}}, "search": "The learned potential PET-MAD began 32 scans, tried tops in 64 further arrangements of the spectators, and refined the lowest. A further search put DFT's top on the clean face among the spectators. Another search began from a low pose of Ru(CH2CHCHCH2)(PhEt)* that DFT had relaxed. DFT tried only the lowest few paths, and a lower one may exist. Moves between sites, of the spectators too, are taken to be faster than the step.", "known_errors": ["Against 15 barriers of small molecules on Ru, Rh, Ir and NiAl, derived from measurements (three are those of functionals that match molecular beams, one of them RPBE), the mean absolute error was 0.41 eV (46% of the mean size) in rev-vdW-DF2, 0.50 (55%) in r²SCAN+rVV10, 0.35 (39%) in optB88-vdW and 0.16 (18%) in RPBE. On average rev-vdW-DF2 put the 7 from the gas 0.56 eV (77%) too low, the 5 splittings on the surface 0.29 eV (31%) too low and the 3 recombinations 0.28 eV (22%) too high. In rev-vdW-DF2, 29 differences between them of over 0.2 eV (0.87 on average) were 58% off, and 86% had the right sign. So rev-vdW-DF2 missed our pass mark (0.2 eV and 25%, with differences under 50% off and 85% right in sign). RPBE met it. Trends between faces are barely tested. No measured case had a halogen, a precursor or a large ligand, or was on Mo or a silicide.", "In all 26 whole reactions that were checked against tabulated enthalpies (of metal halides, carbonyls and RuO₄), all four methods put the way from the gaseous precursor to the film too far uphill, by a mean 1.6 to 1.9 eV a molecule (47% to 57% of the mean size). Their spread doesn't show this error, and how it's shared among the steps is unknown.", "That check is of clean faces. Among spectators only two values were checked, water's binding among O on Ru and CO's barrier to burning among O on Rh (with 0.44 of a layer, against the measured 0.5), and the mean absolute error was 0.18 eV (20% of the mean size) in rev-vdW-DF2, 0.33 (37%) in r²SCAN+rVV10, 0.18 (21%) in optB88-vdW and 0.27 (30%) in RPBE. These are too few for a pass.", "A lower arrangement may exist. A fragment that is no step's reactant has seldom had such a start.", "Of 161 random states and tops on covered faces, a search twice as long from another seed found one lower by over 0.1 eV for 29 (18%), by 1.12 eV at most, and only a higher one for 25. It found one for 1 of the 2 that had none.", "In 14 random cases with no spin in the narrower cells, VASP's r²SCAN+rVV10 gave the saddles' heights over their two ends within 0.008 eV of this program's on average (1.0% of their mean size), and 0.04 eV at worst."], "outcome": "The top is a saddle that was converged on DFT's forces, with a negative curvature along its mode. DFT relaxations from its two sides gave the structures before and after it. Those could stop at 0.05 eV/Å, so either may be a shelf and no true minimum. The saddle's mode hardly changes the reacting Ru–C distance, so it's mainly another motion, such as a turn, a slide or an approach to the slab.", "top_above_the_reactants_eV": {"covered": {"rev-vdW-DF2": 0.06, "r²SCAN+rVV10": 0.08, "optB88-vdW": 0.07, "RPBE": 0.1, "range": "0.04 eV, of values near zero (0.02 eV without RPBE)"}}, "top_above_the_free_molecule_eV": {"covered": {"rev-vdW-DF2": -2.37, "r²SCAN+rVV10": -2.77, "optB88-vdW": -2.34, "RPBE": 0.79, "range": "3.56 eV, 172% of their mean size (0.43 eV without RPBE)", "signs": "differ, but only by RPBE's"}, "clean": {"rev-vdW-DF2": -3.27, "r²SCAN+rVV10": -3.81, "optB88-vdW": -3.15, "RPBE": -0.32}}, "entrance": "PET-MAD pressed the molecule through the layer onto the slab and lifted it off in several ways, and DFT relaxed only the highest point of the lowest one or two, with the height of its centre held and springs that keep its bonds from stretching far, which can raise it. A point whose layer then moved by over 0.8 Å is passed over, so the easiest way in may be lower. It lay 2.7 Å from the slab, and at -0.97 eV against the free molecule in rev-vdW-DF2. So no clear barrier over the gas was seen, but the potential may hide one further in.", "rates": {"about": "By transition-state theory, at kT/h over the highest in free energy of the top and the two sides, with no tunnelling, diffusion or count of equivalent paths. Where two fragments meet, a constant is per site, and is to be multiplied by both coverages. The adsorbate's atoms vibrate harmonically on a rigid slab, with imaginary modes and those under 50 cm⁻¹ raised to that, which understates the entropy of what is loosely bound. They leave out the layer's own vibrations and the entropy of its arrangements. The products apart have no energy here, so no rise to them is counted.", "°C": [200, 300, 400], "forward": {"rev-vdW-DF2_zero_point_change_to_the_top_eV": -0.04, "rev-vdW-DF2_prefactor_over_the_top_at_300_°C_per_s": "7.2e+12", "log10_rate_constant_per_s": {"rev-vdW-DF2": [12.5, 12.6, 12.7], "r²SCAN+rVV10": [12.4, 12.5, 12.6], "optB88-vdW": [12.5, 12.6, 12.7], "RPBE": [12.1, 12.3, 12.4], "range": [0.4, 0.3, 0.3], "range_without_RPBE": [0.1, 0.1, 0.1]}}, "from_the_gas": {"about": "Of an ideal gas that is trapped at every collision, and then either leaves or takes this step, on 15 sites a nm². It assumes a free way to where the path begins, which may be a ready hole in the layer, so the real chance may be orders of magnitude lower.", "collisions_per_site_and_s_at_10_Pa": [5000.0, 4500.0, 4200.0], "log10_chance_per_collision_if_the_way_in_is_free": {"rev-vdW-DF2": [0.0, 0.0, 0.0], "r²SCAN+rVV10": [0.0, 0.0, 0.0], "optB88-vdW": [0.0, 0.0, 0.0], "RPBE": [-14.5, -13.0, -11.9], "range": [14.5, 13.0, 11.9], "range_without_RPBE": [0.0, 0.0, 0.0]}}}, "in_rev-vdW-DF2": {"apart": {"Ru(CH2CHCHCH2)(PhEt)*": "Ru to 4 Ru; H to 1 Ru; C to 1 Ru (×5)"}, "along_the_path": {"before": {"eV_against_the_top_on_the_structures_mesh": -0.06, "parting_Ru1–C26_Å": 2.21, "bonded": "Ru to 4 Ru; H to 1 Ru; C to 1 Ru (×5)"}, "top": {"eV_against_the_top_on_the_structures_mesh": 0.0, "parting_Ru1–C26_Å": 2.35, "bonded": "Ru to 4 Ru; H to 1 Ru; C to 1 Ru (×5)"}, "after": {"eV_against_the_top_on_the_structures_mesh": -0.31, "parting_Ru1–C26_Å": 3.1, "bonded": "Ru to 4 Ru; H to 1 Ru; C to 1 Ru (×5)"}}, "at_the_top": {"bonds_to_the_slab_Å": {"Ru1–Ru(s)": [2.47, 2.65, 3.01, 3.14], "H18–Ru(s)": [1.91], "C19–Ru(s)": [2.48], "C20–Ru(s)": [2.18], "C22–Ru(s)": [2.34], "C24–Ru(s)": [2.23], "C28–Ru(s)": [2.26]}, "own_bonds_Å": {"Ru1–C2": 2.19, "Ru1–C5": 2.22, "C2–C5": 1.42, "Ru1–C7": 2.2, "C5–C7": 1.43, "Ru1–C9": 2.19, "C7–C9": 1.42, "C12–C16": 1.54, "C16–H18": 1.15, "C16–C19": 1.51, "C19–C20": 1.45, "C20–C22": 1.46, "C22–C24": 1.44, "Ru1–C26": 2.35, "C24–C26": 1.45, "C19–C28": 1.44, "C26–C28": 1.45}, "bader_charge_e": 0.22, "bader_charges_e": {"Ru1": 0.44, "C2": -0.12, "C5": -0.1, "C7": -0.09, "C9": -0.12, "C12": 0.04, "C16": 0.01, "C19": -0.08, "C20": -0.11, "C22": -0.12, "C24": -0.1, "C26": -0.1, "C28": -0.11}, "work_function_eV": {"the_layer_alone": 6.06, "with_it": 4.59}, "wavenumbers_cm-1": "193i 56 68 79 101 112 128 157 158 164 171 200 218 251 269 290 318 345 354 378 399 422 460 462 483 524 590 607 675 708 733 739 745 798 844 863 872 893 901 914 922 936 949 956 970 988 1016 1033 1045 1049 1051 1126 1143 1173 1213 1237 1274 1294 1300 1340 1359 1368 1369 1393 1412 1419 1430 1438 1456 1461 1461 2380 2881 2947 2993 3019 3024 3033 3036 3038 3047 3051 3059 3061 3061 3111 3124", "to_the_nearest_spectators_Å": ["H11–O(l) 2.45", "H25–O(l) 2.53", "H17–O(l) 2.58"], "structure_Å": "Ru1 0.00 0.00 2.07; C2 -0.93 1.48 3.40; H3 -0.54 2.50 3.39; H4 -1.98 1.39 3.13; C5 -0.28 0.51 4.21; H6 0.58 0.81 4.83; C7 -0.53 -0.88 4.02; H8 0.12 -1.61 4.51; C9 -1.48 -1.30 3.04; H10 -2.42 -0.76 2.89; H11 -1.52 -2.36 2.81; C12 4.57 -4.49 3.67; H13 5.63 -4.32 3.43; H14 4.29 -3.84 4.52; H15 4.46 -5.54 3.98; C16 3.65 -4.22 2.47; H17 2.63 -4.59 2.66; H18 4.08 -4.95 1.70; C19 3.59 -2.76 2.06; C20 4.81 -1.97 2.01; H21 5.71 -2.39 2.46; C22 4.68 -0.53 1.99; H23 5.56 0.06 2.28; C24 3.40 0.13 2.12; H25 3.40 1.16 2.48; C26 2.23 -0.68 2.42; H27 1.72 -0.36 3.35; C28 2.32 -2.11 2.19; H29 1.49 -2.73 2.54; Ru(s) 1.07 0.09 -0.15; Ru(s) -0.24 2.41 0.07; Ru(s) -0.30 -2.13 -0.04; Ru(s) -1.57 0.08 -0.06; Ru(s) 3.79 -4.57 -0.14; Ru(s) 2.43 -2.23 -0.07; Ru(s) 5.13 -2.19 -0.13; Ru(s) 3.80 0.13 -0.07; O(l) -0.31 -3.72 1.15; O(l) 3.79 3.29 1.18; O(l) 1.18 -6.13 1.20"}}, "notes": ["In RPBE the reactant lies above the free molecule at this structure, so barriers and rates from that state mean little there."], "doubts": ["Some of these results are doubtful; see the notes after them."], "notes_on_the_results": {"doubts": ["Ru(CH2CHCHCH2)(PhEt)* has a ring that lies on the surface, and holds its Ru by only one carbon, so it's well on the way to splitting.", "In rev-vdW-DF2 1 of 7 starts of Ru(CH2CHCHCH2)(PhEt)* didn't stay as they were. The lowest of those became Ru(CH2CHCHCH2)* + PhEt*, 0.00 eV below the given state, which may be short-lived.", "Ru(CH2CHCHCH2)(PhEt)* on the clean face is 0.16 eV higher in rev-vdW-DF2 in the lowest pose found with no bond past the usual limit."]}, "run_times": ["a search for a fragment's layers with the learned potential PET-MAD (137 atoms): 3,325 s on 16 vCPUs (AMD EPYC).", "anneals by molecular dynamics, and relaxations with a learned potential, and not DFT (112 atoms): 113 s on one shared H100.", "relaxations with a learned potential, and not DFT (112 atoms): 1 s on one shared H100.", "rev-vdW-DF2 relaxation of a slab in our DFT code, 4 runs (112 atoms): 83 to 99 s each on 16 vCPUs (AMD EPYC).", "rev-vdW-DF2 single point on a slab in our DFT code, with a search for lower electronic states, 4 runs (112 to 141 atoms): 46 to 1,732 s each on 16 vCPUs (AMD EPYC, Intel Xeon).", "a search for a fragment's poses with the learned potential PET-MAD (129 atoms): 1,349 s on 16 vCPUs (AMD EPYC).", "a search for a step's saddles with the learned potential PET-MAD, 4 runs (129 to 141 atoms): 2,180 to 4,097 s each on 16 vCPUs (AMD EPYC, Intel Xeon).", "a search for a fragment's poses among spectators with the learned potential PET-MAD (141 atoms): 1,886 s on 16 vCPUs (Intel Xeon).", "rev-vdW-DF2 search for a saddle and its ends in our DFT code, with the learned potential PET-MAD choosing the steps, 3 runs (141 atoms): 1,878 to 2,107 s each on 16 vCPUs (AMD EPYC, Intel Xeon).", "r²SCAN+rVV10 single point on a slab in our DFT code, with a search for lower electronic states, 2 runs (112 to 141 atoms): 363 to 496 s each on 16 vCPUs (AMD EPYC).", "optB88-vdW single point on a slab in our DFT code, with a search for lower electronic states, 2 runs (112 to 141 atoms): 110 to 120 s each on 16 vCPUs (AMD EPYC).", "RPBE single point on a slab in our DFT code, with a search for lower electronic states, 2 runs (112 to 141 atoms): 75 to 97 s each on 16 vCPUs (AMD EPYC).", "rev-vdW-DF2 force constants of an adsorbate by finite differences in our DFT code, 5 runs (141 atoms): 1,613 to 2,326 s each on 16 vCPUs (AMD EPYC, Intel Xeon)."]}